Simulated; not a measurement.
{"step": "MoO2Br2* + SiI3* → MoO2Br* + SiBrI3*", "face": "Mo₅Si₃(110)", "about": "Part of a network of reactions for the thermal atomic layer deposition of Mo5Si3 on itself. The slab was cut from the crystal at rev-vdW-DF2's lattice (a = 9.661, c = 4.905 Å), and is 6.8 Å thick, with its lowest 39% of atoms held and Si outermost. In rev-vdW-DF2 it had the lowest surface energy of 18 endings of 3 low-index faces that aren't polar, each in its smallest cell, at chemical potentials midway between those of the film's equilibria with its two neighbouring solids. In rev-vdW-DF2's tests of this slab with Cl, CO and an adatom, a finer k-mesh than the energies' moved an energy of adsorption by up to 0.01 eV (0.7%), a wider cell (where the site was the same) by 0.010 eV (0.5%), and more held layers by 0.11 eV (5.8%), where the percentages are of those energies' mean size.", "method": "Plane-wave PAW DFT in our DFT code. rev-vdW-DF2 made the structures and vibrations, from starts that learned potentials proposed, and r²SCAN+rVV10, optB88-vdW and RPBE are single points on those structures. optB88-vdW is close kin to rev-vdW-DF2, so their agreement shows little, and RPBE has no dispersion, so it binds large fragments too weakly. A star marks what is adsorbed. Each fragment is alone in its cell on a clean face, where a film that grows is crowded and rough. Energies are electronic, with no zero-point energy unless they say so. The slab is Mo30Si24, with its lowest 21 atoms held, in a cell of 1.01 nm² by 22.5 Å, with a dipole correction. Its k-mesh is 2×2 shifted for structures and 3×3 for energies, which are extrapolated from a Gaussian smearing of 0.2 eV. Each energy had a search for lower electronic states. rev-vdW-DF2's also tested for a magnet, and the other methods have spin only where it found one. Wavenumbers are with the slab held still, so by the reduced mass the stretch of a bond to one of its atoms is too low, by up to about half where that atom is much the lighter. Reactants and products are each at their lowest found, and apart, from runs that aren't among those timed here. For a metal complex that any cycle doses, a whole silane, H2, O2, O3 and N2O, that is only among the forms in which it lands from the gas. Atoms count as bonded within 1.22 times the sum of their covalent radii plus 0.1 Å, and hollows of different stacking aren't told apart.", "search": "The learned potential PET-MAD began 36 scans and 80 guesses with the bonds half made, and refined the lowest, which it also tried at 24 other places. Another learned potential climbed from 32 copies of the lowest tops. DFT tried 2 of the lowest paths, and a lower one may exist. Moves between sites and conformers are taken to be faster than the step. One calculator jumped between all these structures, which is the likely cause of any warning on its trajectory's energy.", "known_errors": ["Against 15 barriers of small molecules on Ru, Rh, Ir and NiAl, derived from measurements (three are those of functionals that match molecular beams, one of them RPBE), the mean absolute error was 0.41 eV (46% of the mean size) in rev-vdW-DF2, 0.50 (55%) in r²SCAN+rVV10, 0.35 (39%) in optB88-vdW and 0.16 (18%) in RPBE. On average rev-vdW-DF2 put the 7 from the gas 0.56 eV (77%) too low, the 5 splittings on the surface 0.29 eV (31%) too low and the 3 recombinations 0.28 eV (22%) too high. In rev-vdW-DF2, 29 differences between them of over 0.2 eV (0.87 on average) were 58% off, and 86% had the right sign. So rev-vdW-DF2 missed our pass mark (0.2 eV and 25%, with differences under 50% off and 85% right in sign). RPBE met it. Trends between faces are barely tested. No measured case had a halogen, a precursor or a large ligand, or was on Mo or a silicide.", "In all 26 whole reactions that were checked against tabulated enthalpies (of metal halides, carbonyls and RuO₄), all four methods put the way from the gaseous precursor to the film too far uphill, by a mean 1.6 to 1.9 eV a molecule (47% to 57% of the mean size). Their spread doesn't show this error, and how it's shared among the steps is unknown.", "A random 162 steps were searched again on PET-MAD alone, about three times as hard and from another seed. In rev-vdW-DF2 its top was over 0.1 eV lower (about 14% of a typical barrier) in 24, and that much higher in 11. Only 10 of the lower ones were converged saddles that lead to the products, and those were at most 0.5 eV lower.", "As a test of the program alone, VASP made r²SCAN+rVV10 single points on the same structures for 1099 steps of smaller fragments without spin. Its barriers differed from our DFT code's by a mean 0.004 eV (0.6% of their mean size), and by at most 0.03."], "outcome": "On the lowest proposed path DFT found no saddle, and its start relaxed straight to the products. The top is no stationary point: DFT relaxed it with its reacting coordinates held where PET-MAD's path was highest, and with springs on any other bond within the adsorbate that was about to part.", "top_above_the_reactants_eV": {"rev-vdW-DF2": 0.61, "r²SCAN+rVV10": 0.8, "optB88-vdW": 0.41, "RPBE": 0.19, "range": "0.61 eV, 121% of their mean size (0.39 eV without RPBE)"}, "reaction_energy_eV": {"rev-vdW-DF2": -0.34, "r²SCAN+rVV10": -0.4, "optB88-vdW": -0.39, "RPBE": -0.6, "range": "0.26 eV, 60% of their mean size (0.06 eV without RPBE)", "signs": "agree"}, "rates": {"about": "By transition-state theory, at kT/h over the highest in free energy of the top and the two sides, with no tunnelling, diffusion or count of equivalent paths. Where two fragments meet, a constant is per site, and is to be multiplied by both coverages. The adsorbate's atoms vibrate harmonically on a rigid slab, with imaginary modes and those under 50 cm⁻¹ raised to that, which understates the entropy of what is loosely bound.", "°C": [200, 300, 400], "forward": {"rev-vdW-DF2_zero_point_change_to_the_top_eV": -0.02, "rev-vdW-DF2_prefactor_over_the_top_at_300_°C_per_s": "2.5e+13", "log10_rate_constant_per_s": {"rev-vdW-DF2": [7.1, 8.2, 9.0], "r²SCAN+rVV10": [5.1, 6.6, 7.7], "optB88-vdW": [9.3, 10.0, 10.6], "RPBE": [11.6, 12.0, 12.2], "range": [6.5, 5.4, 4.5], "range_without_RPBE": [4.2, 3.4, 2.9]}}, "backward": {"rev-vdW-DF2_zero_point_change_to_the_top_eV": -0.02, "rev-vdW-DF2_prefactor_over_the_top_at_300_°C_per_s": "1.9e+13", "log10_rate_constant_per_s": {"rev-vdW-DF2": [3.3, 5.1, 6.3], "r²SCAN+rVV10": [0.7, 3.0, 4.5], "optB88-vdW": [4.9, 6.4, 7.5], "RPBE": [5.1, 6.5, 7.6], "range": [4.4, 3.5, 3.1], "range_without_RPBE": [4.2, 3.4, 3.0]}}}, "in_rev-vdW-DF2": {"apart": {"MoO2Br2*": "Mo to 3 Mo and 3 Si; Br to 2 Mo (×2); O to 1 Si (×2)", "SiI3*": "I to 2 Mo (×2); Si to 1 Si", "MoO2Br*": "Mo to 3 Mo and 3 Si; Br to 2 Mo; O to 1 Si; O to 2 Mo", "SiBrI3*": "Si to 1 Si; I to 2 Mo (×2)"}, "along_the_path": {"top": {"eV_against_the_top_on_the_structures_mesh": 0.0, "parting_Mo1–Br3_Å": 2.67, "forming_Br3–Si7_Å": 2.9, "bonded": "Mo to 1 Mo and 2 Si; O to 2 Mo; Si to 1 Si; I to 2 Mo (×2)"}, "after": {"eV_against_the_top_on_the_structures_mesh": -0.49, "parting_Mo1–Br3_Å": 3.81, "forming_Br3–Si7_Å": 2.3, "bonded": "Mo to 1 Mo and 2 Si; O to 2 Mo; Si to 1 Si; I to 2 Mo (×2)"}}, "at_the_top": {"bonds_to_the_slab_Å": {"Mo1–Si(s)": [2.52, 2.79], "Mo1–Mo(s)": [2.78], "O4–Mo(s)": [1.99, 2.15], "Si7–Si(s)": [2.55], "I8–Mo(s)": [2.8, 2.83], "I9–Mo(s)": [2.8, 2.82]}, "own_bonds_Å": {"Mo1–Br2": 2.51, "Mo1–Br3": 2.67, "Mo1–O4": 2.01, "Mo1–O5": 1.7, "Br3–Si7": 2.9, "I6–Si7": 2.66, "Si7–I8": 2.8, "Si7–I9": 2.79}, "bader_charge_e": -1.26, "bader_charges_e": {"Mo1": 1.62, "Br2": -0.48, "Br3": -0.46, "O4": -1.04, "O5": -0.77, "I6": -0.34, "Si7": 0.65, "I8": -0.21, "I9": -0.23}, "work_function_eV": {"clean": 4.92, "with_it": 5.34}, "d_band_centre_of_the_bonded_atoms_when_clean_eV": -0.32, "largest_move_of_a_slab_atom_Å": 0.2, "wavenumbers_cm-1": "11 31 35 41 44 60 69 76 87 89 91 95 102 122 124 134 157 179 196 209 212 243 262 288 467 509 908", "structure_Å": "Mo1 0.00 0.00 1.79; Br2 -1.84 0.73 3.32; Br3 1.39 1.88 3.08; O4 -1.39 -0.99 0.72; O5 0.99 -1.29 2.30; I6 4.65 5.49 2.88; Si7 3.07 3.75 1.64; I8 1.05 5.69 1.53; I9 5.16 1.91 1.52; Mo(s) -0.60 -0.18 -0.92; Si(s) -0.15 2.20 0.07; Si(s) 1.75 0.54 0.07; Mo(s) -2.40 -2.10 -0.82; Si(s) 3.14 3.86 -0.91; Mo(s) 2.24 6.52 -0.90; Mo(s) 0.38 4.55 -0.94; Mo(s) 5.86 3.16 -0.91; Mo(s) 4.04 1.16 -0.92"}}, "run_times": ["a search for a fragment's poses with the learned potential PET-MAD (59 atoms): 894 s on 16 vCPUs (AMD EPYC).", "a search for a step's saddles with the learned potential PET-MAD (63 atoms): 2,400 s on 16 vCPUs (AMD EPYC).", "rev-vdW-DF2 search for a saddle and its ends in our DFT code, with the learned potential PET-MAD choosing the steps, 2 runs (63 atoms): 254 to 523 s each on 16 vCPUs (AMD EPYC).", "rev-vdW-DF2 relaxation of a slab in our DFT code (54 atoms): 20 s on 16 vCPUs (AMD EPYC).", "rev-vdW-DF2 single point on a slab in our DFT code, with a search for lower electronic states, 3 runs (54 to 63 atoms): 14 to 300 s each on 16 vCPUs (AMD EPYC, Intel Xeon).", "r²SCAN+rVV10 single point on a slab in our DFT code, with a search for lower electronic states, 2 runs (54 to 63 atoms): 105 to 118 s each on 16 vCPUs (AMD EPYC, Intel Xeon).", "optB88-vdW single point on a slab in our DFT code, with a search for lower electronic states, 2 runs (54 to 63 atoms): 19 to 116 s each on 16 vCPUs (AMD EPYC, Intel Xeon).", "RPBE single point on a slab in our DFT code, with a search for lower electronic states, 2 runs (54 to 63 atoms): 16 to 48 s each on 16 vCPUs (AMD EPYC).", "searches for saddles and their ends with a learned potential, and not DFT (63 atoms): 35 s on one shared H100.", "rev-vdW-DF2 force constants of an adsorbate by finite differences in our DFT code, 2 runs (63 atoms): 337 to 346 s each on 16 vCPUs (AMD EPYC, Intel Xeon)."]}